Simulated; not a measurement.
{"formula": "LiCaPuO5", "space_group": "C2/c", "property": "electric field gradients and quadrupole couplings", "method": {"name": "r²SCAN+U (U = 1 eV on Pu)", "program": "dft", "known_error": "In our tests on 74 crystals, none a known magnet or with a U, 83 quadrupole couplings lay typically 10% from the measured ones, but small ones can be far off, and in four salts with nearly degenerate d orbitals Fe's Mössbauer splittings were mostly 1.6 to 3 times too large."}, "notes": ["The gradients are for atoms at rest. Vzz is the tensor's principal value of largest size. A coupling is the size of eQVzz/h, for the isotope's tabulated quadrupole moment Q (Stone, IAEA, INDC(NDS)-0833, 2021). A site's number counts its element's sites in the structure's order.", "Spin–orbit coupling is left out, which can move the gradients at and beside Pu. In our tests it moved some heavy elements' by next to nothing, and Bi's in Bi₂Se₃ by over half.", "The gradients are those of the magnetic state, whose order, uneven filling of the orbitals or slight distortion can give a site a gradient or an asymmetry that the structure's symmetry forbids. Where it makes a site's atoms differ, the largest is given. An NQR line leaves out the hyperfine field of that order, which would split it.", "The remaining notes are on the crystal's structure and ground state.", "With spin–orbit coupling a gap in r²SCAN+U is usually too narrow, so it needn't be nearer the real one than the gap without.", "r²SCAN+U can choose the wrong magnetic order, or give one to a crystal that really has none."], "caution": "The crystal's structure or ground state is in some doubt; see the notes after the results.", "values": {"sites": {"Li": {"Vzz_1e21_V_per_m2": 0.096, "asymmetry": 0.67, "Vzz_axis": "at 76° to its shortest bond (to O)", "isotope": "7Li", "quadrupole_coupling_size_MHz": 0.093, "highest_NQR_line_MHz": 0.05}, "Ca": {"Vzz_1e21_V_per_m2": 6.61, "asymmetry": 0.32, "isotope": "43Ca", "quadrupole_coupling_size_MHz": 6.52, "highest_NQR_line_MHz": 1.38}, "Pu": {"Vzz_1e21_V_per_m2": null}, "O1": {"Vzz_1e21_V_per_m2": 5.1, "asymmetry": 0.64, "isotope": "17O", "quadrupole_coupling_size_MHz": 3.16, "highest_NQR_line_MHz": 0.887}, "O2": {"Vzz_1e21_V_per_m2": 5.65, "asymmetry": 0.23, "isotope": "17O", "quadrupole_coupling_size_MHz": 3.5, "highest_NQR_line_MHz": 1.04}, "O3": {"Vzz_1e21_V_per_m2": 5.28, "asymmetry": 0.65, "isotope": "17O", "quadrupole_coupling_size_MHz": 3.27, "highest_NQR_line_MHz": 0.916}}}, "structure": {"cell": {"a": 6.744, "b": 9.195, "c": 7.826, "beta": 114.41}, "sites": [["Li", "4e", 0, 0.0567, 0.25], ["Ca", "4e", 0, 0.4196, 0.25], ["Pu", "4c", 0.25, 0.25, 0], ["O", "4e", 0, 0.6668, 0.25], ["O", "8f", 0.0351, 0.2032, 0.0879], ["O", "8f", 0.2475, 0.4454, 0.0987]], "relaxed_in": "r²SCAN+U (U = 1 eV on Pu)", "starting_structure": "a calculated one from the Alexandria database"}, "ground_state": {"method": "r²SCAN+U", "program": "dft", "energy_above_hull_meV_per_atom": 52, "magnetic_order": "antiferromagnetic"}, "notes_on_the_results": {"notes": ["In 10²¹ V/m², Vzz comes out as −65.8 (asymmetry 0.51) at Pu. That isn't given as a value, since the f shell may be partly filled, and this calculation can't be relied on for which of its orbitals are filled.", "The remaining notes are on the crystal's structure and ground state.", "The ground state's moments on plutonium are the spins alone, without the orbital moments that spin–orbit coupling brings. The real moments on plutonium, and their order, may be quite different, or they may vanish.", "The electrons with a U may settle in several states, and this is the lowest that a search found in this cell."]}, "run_times": {"this_property": ["r²SCAN+U single point with electric field gradients (16 atoms, 180 k-points, spin-polarised): 25 s on 16 vCPUs (AMD EPYC)."]}}